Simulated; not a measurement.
{"formula": "Bi14WO24", "space_group": "P1", "property": "spontaneous polarisation and its reversal", "method": {"name": "r²SCAN, with a search for a non-polar structure from which the Berry phase could be followed, at 0 K", "program": "The DFT code, with our own scripts for that search", "known_error": "The error of these figures isn't known, since our tests against measurement counted no such run."}, "notes": ["References were sought only in the crystal's primitive cell. An antipolar order that needs a larger cell wasn't tried, and could lie far lower, even below the crystal.", "The search can miss a real ferroelectric, as in our tests it did NaNO₂, which reverses by turning its groups.", "The values leave out spin–orbit coupling.", "The remaining notes are on the crystal's structure and ground state.", "With spin–orbit coupling a gap in r²SCAN is usually too narrow, so it needn't be nearer the real one than the gap without."], "caution": "Some of these results are doubtful; see the notes after them.", "structure": {"cell": {"a": 8.773, "b": 8.8, "c": 10.597, "alpha": 114.23, "beta": 114.21, "gamma": 89.84}, "sites": [["Bi", "1a", 0, 0, 0], ["Bi", "1a", 0.0245, 0.4951, 0.3381], ["Bi", "1a", 0.0817, 0.9403, 0.6553], ["Bi", "1a", 0.1195, 0.4359, 0.0056], ["Bi", "1a", 0.2098, 0.872, 0.3162], ["Bi", "1a", 0.2791, 0.3493, 0.6588], ["Bi", "1a", 0.3452, 0.7786, 0.0061], ["Bi", "1a", 0.4249, 0.2823, 0.3375], ["Bi", "1a", 0.4896, 0.7442, 0.6555], ["Bi", "1a", 0.6183, 0.6896, 0.3416], ["Bi", "1a", 0.6874, 0.1558, 0.6603], ["Bi", "1a", 0.7745, 0.6607, -0.0007], ["Bi", "1a", 0.8266, 0.0866, 0.3356], ["Bi", "1a", 0.9086, 0.5609, 0.6925], ["W", "1a", 0.54, 0.1918, 0.9698], ["O", "1a", 0.0141, 0.6211, 0.1609], ["O", "1a", 0.0412, 0.033, 0.4832], ["O", "1a", 0.0638, 0.403, 0.5131], ["O", "1a", 0.1016, 0.8205, 0.8466], ["O", "1a", 0.1576, 0.518, 0.846], ["O", "1a", 0.1776, 0.3402, 0.244], ["O", "1a", 0.2252, 0.7109, 0.4849], ["O", "1a", 0.2555, 0.9786, 0.1557], ["O", "1a", 0.3127, 0.6776, 0.1627], ["O", "1a", 0.3793, 0.222, 0.4908], ["O", "1a", 0.4244, 0.3452, 0.0391], ["O", "1a", 0.4349, 0.5921, 0.7539], ["O", "1a", 0.4428, 0.0998, 0.7641], ["O", "1a", 0.5566, 0.8886, 0.494], ["O", "1a", 0.5527, 0.5485, 0.5], ["O", "1a", 0.5371, 0.0273, 0.0267], ["O", "1a", 0.6703, 0.8464, 0.245], ["O", "1a", 0.7538, 0.2874, 0.0369], ["O", "1a", 0.7362, 0.2216, 0.5088], ["O", "1a", 0.7988, 0.7623, 0.8463], ["O", "1a", 0.8593, 0.4635, 0.8468], ["O", "1a", 0.8854, 0.7263, 0.5078], ["O", "1a", 0.9345, 0.0957, 0.7559], ["O", "1a", 0.9517, 0.9145, 0.154]], "relaxed_in": "r²SCAN", "starting_structure": "a calculated one from the Materials Project"}, "values": {"spontaneous_polarisation_μC_per_cm2": null, "switching_barrier_upper_bound_meV_per_atom": null, "polar_well_depth_upper_bound_meV_per_atom": null, "ideal_switching_field_upper_bound_MV_per_cm": null}, "ground_state": {"method": "r²SCAN", "program": "dft", "energy_above_hull_meV_per_atom": 5, "magnetic_order": "none"}, "notes_on_the_results": {"notes": ["This run failed a check, so its figures are only in these notes, as calculated, and aren't given as values. The non-polar structure that was found is so distant that, without a firm path to it, it says little of the polar well.", "No polarisation or barrier is given. The reference is a non-polar structure halfway to the reversed crystal, but it has no gap, or one under 0.15 eV, in r²SCAN (whose gaps are usually too narrow). Each atom is taken straight to a nearby place of its kind in the reversed copy, so routes on which a group turns far, and most on which layers slide, aren't tried.", "Relaxed with its symmetry held, the reference has space group I4/m, and came out 117 meV per atom above the crystal.", "With its own axes and origin, it has a = 8.633 Å and c = 17.051 Å, with Bi at 4e (0, 0, 0.344), Bi at 8h (0.2016, 0.4382, 0), Bi at 16i (0.1104, 0.7052, 0.1675), W at 2a (0, 0, 0), O at 8g (0, 0.5, 0.1211), O at 8h (0.0471, 0.209, 0), O at 16i (0.0816, 0.2534, 0.2533) and O at 16i (0.1399, 0.1766, 0.4173).", "The search found only far references, which take a large shear, or a shift of over 1.2 Å for some atom or 0.56 Å as a root mean square. A real crystal may well not switch by so long a route.", "The remaining notes are on the crystal's structure and ground state.", "The crystal's relaxation moved far from the starting structure.", "Learned potentials relaxed some other structures of this formula and put them higher, and DFT didn't calculate them, so one may still be lower.", "The ground state's band edges weren't searched for again with spin–orbit coupling, so its gap with that may be too wide.", "Without spin–orbit coupling, a wide gap in r²SCAN of an oxide of Bi is typically within about 10% of the measured edge of absorption."]}, "run_times": {"this_property": ["r²SCAN relaxation, 3 runs (39 atoms): from 1.7 min (160 k-points, 2 steps) to 2.5 min (3×3×3 k-mesh, 16 steps) on 16 vCPUs (Intel Xeon), summing to 6.2 min."]}}